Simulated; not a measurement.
{"material": "monolayer WS₂ on Nb(100)", "family": "contacts to monolayer semiconductors", "design": {"channel": "WS2", "contact": "Nb", "face": "(100)"}, "system": "monolayer WS₂ on Nb(100)", "channel": "WS₂", "contact": "Nb", "contact_structure": "bcc", "contact_face": "(100)", "method": "One unstrained sheet on a slab of the contact, relaxed in r²SCAN+rVV10 by our DFT code, with 0.1 eV of Gaussian smearing, from a structure that the learned potential PET-MAD had chosen and relaxed. The free sheet's HSE06 band edges, with spin–orbit shifts from r²SCAN in VASP, are placed by the electrostatic potential at the sheet's innermost atoms. The values are the cells' weighted mean.", "check_against_measurements": {"summary": "Against published spectra of 18 monolayers on clean conductors (such as those of Bruix et al.), hole barriers were 0.20 eV off (root mean square, and 0.64 at worst), and the change from one channel to another 0.13 eV off, while three monolayer transistors' electron barriers (Xing et al. and Liu et al.) were 0.16 to 0.63 eV under the calculated ones. The change from one contact to another is much less sure: in those spectra it was 0.23 eV off, no better than predicting no change (0.20), and in devices, mostly of thicker flakes that were calculated as one sheet, it was 0.34 eV off against 0.42, a gain that rests on one laboratory's series, with only 5 of 14 large calculated changes measured at half their size or more. One more measured contact gave no result, as its relaxation didn't settle. A later comparison, with one spectrum each of MoSSe, WSSe, PtTe₂, phosphorene, arsenene and PbI₂ (such as that of Sakano et al.), was worse: their hole barriers were 0.38 eV off (0.73 for phosphorene), and a change of channel 0.41 eV, against 0.73 for predicting none. Beyond those, only the dichalcogenides of Mo and W, PtSe₂, InSe and GaSe were compared. The other properties, the metallic compounds and most of the other contacts weren't.", "properties": {"electron barrier": {"bar": "missed, with an error of 0.23 eV in a change of contact in spectra, against 0.20 for predicting no change, though it met the bar in devices and, over all the spectra, for a change of channel", "least_change_taken_as_resolved": "0.45 eV"}, "hole barrier": {"bar": "missed, with an error of 0.23 eV in a change of contact in spectra, against 0.20 for predicting no change, though it met the bar in devices and, over all the spectra, for a change of channel", "least_change_taken_as_resolved": "0.45 eV"}}, "failed": {"a barrier's change between two contacts, against spectra": "an error in a change of 0.23 eV, against a bar of 0.40 and 0.20 for predicting no change, though it beat that against devices"}}, "limits": "This is an ideal, clean and static contact to an undoped sheet, unlike a metal that is evaporated straight onto one. The free sheet's edges are moved rigidly, which leaves out the contact's screening of the gap and the mixing of their states. Barriers read from transistors can be far lower. Only pure Fe, Co and Ni have spin, and no charge density wave is looked for. The sheet can shift one thin slab's work function by up to about 0.3 eV.", "notes": ["a spacing that is marked as unreliable counted the atoms within 0.9 Å of the sheet's lowest, and the one beside it is of its whole lowest plane"], "caution": "Some of these results are doubtful; see the notes after them.", "definitions": "The electron barrier is the sheet's conduction edge less the Fermi level, and the hole barrier the Fermi level less its valence edge. The spacing is between the two facing planes of atoms. The work of separation parts the two without letting either relax.", "free_sheet": {"structure": "2H", "lattice_A": [3.17, 3.17], "ionisation_energy_eV": 5.89, "electron_affinity_eV": 3.823}, "values": {"electron_barrier_eV": 0.715, "hole_barrier_eV": 1.351, "work_function_of_slab_underside_eV": 3.653, "vacuum_level_change_on_adding_sheet_eV": 0.853, "rigid_work_of_separation_J_per_m2": 2.386, "spacing_between_outer_planes_A": 2.177}, "cells": [{"contact_thickness": "5 planes", "contact_strains": [0.0203, -0.0182], "area_A2": 130.5, "weight": 0.5, "values": {"electron_barrier_eV": 0.732, "hole_barrier_eV": 1.334, "work_function_of_slab_underside_eV": 3.65, "vacuum_level_change_on_adding_sheet_eV": 0.873, "rigid_work_of_separation_J_per_m2": 2.373, "spacing_between_outer_planes_A": 2.185}, "largest_force_eV_per_A": 0.02, "structure_from_learned_potential": {"cell_A": [[-9.509, 0.0, 0.0], [4.754, -13.725, 0.0], [0.0, 0.0, 25.855]], "symbols": ["W", "S", "S", "W", "S", "S", "W", "S", "S", "W", "S", "S", "W", "S", "S", "W", "S", "S", "W", "S", "S", "W", "S", "S", "W", "S", "S", "W", "S", "S", "W", "S", "S", "W", "S", "S", "W", "S", "S", "W", "S", "S", "W", "S", "S", "Nb", "Nb", "Nb", "Nb", "Nb", "Nb", "Nb", "Nb", "Nb", "Nb", "Nb", "Nb", "Nb", "Nb", "Nb", "Nb", "Nb", "Nb", "Nb", "Nb", "Nb", "Nb", "Nb", "Nb", "Nb", "Nb", "Nb", "Nb", "Nb", "Nb", "Nb", "Nb", "Nb", "Nb", "Nb", "Nb", "Nb", "Nb", "Nb", "Nb", "Nb", "Nb", "Nb", "Nb", "Nb", "Nb", "Nb", "Nb", "Nb", "Nb", "Nb", "Nb", "Nb", "Nb", "Nb", "Nb", "Nb", "Nb", "Nb", "Nb"], "positions_A": [[-7.881, -15.95, 17.255], [-7.919, -14.134, 18.833], [-7.899, -14.119, 15.624], [-9.474, -13.21, 17.283], [-9.475, -11.394, 18.841], [-9.498, -11.358, 14.265], [-11.019, -10.446, 17.321], [-11.073, -8.615, 18.851], [-10.976, -8.642, 15.671], [-12.624, -7.707, 17.245], [-12.66, -5.888, 18.812], [-12.61, -5.862, 15.643], [-4.72, -15.931, 17.314], [-4.72, -14.071, 18.835], [-4.719, -14.085, 15.771], [-6.372, -13.183, 17.292], [-6.321, -11.354, 18.842], [-6.387, -11.366, 15.731], [-7.934, -10.447, 17.319], [-7.875, -8.616, 18.85], [-7.978, -8.643, 15.666], [-9.474, -7.718, 17.311], [-9.474, -5.86, 18.855], [-9.47, -5.849, 15.754], [-11.075, -4.941, 17.298], [-11.074, -3.117, 18.852], [-10.988, -3.141, 15.686], [-1.552, -15.948, 17.26], [-1.516, -14.132, 18.837], [-1.542, -14.121, 15.635], [-3.067, -13.182, 17.296], [-3.121, -11.353, 18.844], [-3.06, -11.365, 15.733], [-4.721, -10.473, 17.264], [-4.721, -8.618, 18.788], [-4.723, -8.637, 15.701], [-6.327, -7.706, 17.245], [-6.286, -5.888, 18.812], [-6.344, -5.861, 15.639], [-7.872, -4.939, 17.301], [-7.871, -3.115, 18.854], [-7.953, -3.136, 15.698], [-4.719, -4.974, 17.238], [-4.715, -3.15, 18.798], [-4.722, -3.134, 15.642], [-7.018, -2.204, 13.523], [0.004, -13.697, 13.56], [-4.746, -4.619, 13.614], [-2.506, -2.185, 13.564], [0.002, -0.058, 13.214], [-4.743, -9.132, 13.2], [-2.358, -6.932, 13.427], [-0.012, -4.566, 13.439], [-2.329, -11.401, 13.298], [0.013, -9.05, 13.441], [2.37, -6.936, 13.433], [2.351, -11.402, 13.305], [-2.366, -13.724, 11.832], [0.006, -11.432, 11.707], [-4.754, -2.301, 11.892], [2.37, -13.726, 11.837], [-4.752, -11.454, 11.786], [-4.752, -6.858, 11.863], [-2.386, -4.564, 11.928], [-0.0, -2.29, 11.868], [-2.368, -9.145, 11.794], [0.002, -6.823, 11.844], [-7.122, -4.567, 11.926], [2.379, -9.146, 11.794], [-2.377, -11.437, 10.153], [0.0, -9.15, 10.153], [0.0, -13.724, 10.153], [2.377, -11.437, 10.153], [-4.754, -9.15, 10.153], [-4.754, -4.575, 10.153], [-2.377, -2.287, 10.153], [0.0, 0.0, 10.153], [-2.377, -6.862, 10.153], [0.0, -4.575, 10.153], [-7.132, -2.287, 10.153], [2.377, -6.862, 10.153], [-2.377, -9.15, 8.463], [0.0, -6.862, 8.463], [0.0, -11.437, 8.463], [2.377, -9.15, 8.463], [-4.754, -6.862, 8.463], [-4.754, -2.287, 8.463], [2.377, -13.724, 8.463], [-4.754, -11.437, 8.463], [-2.377, -4.575, 8.463], [0.0, -2.287, 8.463], [-7.132, 0.0, 8.463], [-7.132, -4.575, 8.463], [-2.377, -6.862, 7.0], [0.0, -4.575, 7.0], [0.0, -9.15, 7.0], [2.377, -6.862, 7.0], [-4.754, -4.575, 7.0], [0.0, -13.724, 7.0], [2.377, -11.437, 7.0], [-4.754, -9.15, 7.0], [-2.377, -2.287, 7.0], [0.0, 0.0, 7.0], [-2.377, -11.437, 7.0], [-7.132, -2.287, 7.0]]}, "structure_after_dft": {"cell_A": [[-9.509, 0.0, 0.0], [4.754, -13.725, 0.0], [0.0, 0.0, 25.855]], "symbols": ["W", "S", "S", "W", "S", "S", "W", "S", "S", "W", "S", "S", "W", "S", "S", "W", "S", "S", "W", "S", "S", "W", "S", "S", "W", "S", "S", "W", "S", "S", "W", "S", "S", "W", "S", "S", "W", "S", "S", "W", "S", "S", "W", "S", "S", "Nb", "Nb", "Nb", "Nb", "Nb", "Nb", "Nb", "Nb", "Nb", "Nb", "Nb", "Nb", "Nb", "Nb", "Nb", "Nb", "Nb", "Nb", "Nb", "Nb", "Nb", "Nb", "Nb", "Nb", "Nb", "Nb", "Nb", "Nb", "Nb", "Nb", "Nb", "Nb", "Nb", "Nb", "Nb", "Nb", "Nb", "Nb", "Nb", "Nb", "Nb", "Nb", "Nb", "Nb", "Nb", "Nb", "Nb", "Nb", "Nb", "Nb", "Nb", "Nb", "Nb", "Nb", "Nb", "Nb", "Nb", "Nb", "Nb", "Nb"], "positions_A": [[-7.872, -15.965, 17.238], [-7.903, -14.162, 18.829], [-7.902, -14.118, 15.618], [-9.46, -13.214, 17.303], [-9.465, -11.431, 18.899], [-9.499, -11.32, 14.218], [-10.924, -10.441, 17.315], [-11.063, -8.627, 18.849], [-10.945, -8.655, 15.67], [-12.605, -7.713, 17.234], [-12.644, -5.886, 18.792], [-12.586, -5.881, 15.626], [-4.708, -15.924, 17.281], [-4.713, -14.073, 18.822], [-4.708, -14.073, 15.748], [-6.372, -13.193, 17.282], [-6.334, -11.353, 18.818], [-6.403, -11.35, 15.717], [-8.012, -10.442, 17.308], [-7.867, -8.629, 18.844], [-7.991, -8.653, 15.659], [-9.464, -7.694, 17.308], [-9.461, -5.846, 18.85], [-9.453, -5.866, 15.697], [-11.045, -4.949, 17.269], [-11.053, -3.123, 18.823], [-10.968, -3.148, 15.633], [-1.538, -15.963, 17.247], [-1.514, -14.155, 18.834], [-1.518, -14.118, 15.637], [-3.054, -13.19, 17.287], [-3.096, -11.35, 18.824], [-3.027, -11.349, 15.728], [-4.715, -10.472, 17.264], [-4.716, -8.618, 18.776], [-4.712, -8.656, 15.705], [-6.328, -7.709, 17.229], [-6.28, -5.886, 18.79], [-6.344, -5.871, 15.614], [-7.876, -4.943, 17.271], [-7.871, -3.12, 18.831], [-7.94, -3.138, 15.65], [-4.706, -4.985, 17.221], [-4.702, -3.166, 18.78], [-4.711, -3.147, 15.636], [-6.991, -2.165, 13.479], [0.005, -13.68, 13.532], [-4.768, -4.53, 13.557], [-2.548, -2.161, 13.554], [-0.004, 0.014, 13.222], [-4.753, -9.077, 13.215], [-2.375, -6.807, 13.341], [-0.043, -4.541, 13.388], [-2.347, -11.371, 13.284], [0.004, -9.006, 13.392], [2.366, -6.818, 13.361], [2.364, -11.373, 13.284], [-2.385, -13.709, 11.832], [0.002, -11.418, 11.704], [-4.757, -2.292, 11.892], [2.384, -13.716, 11.842], [-4.753, -11.424, 11.791], [-4.758, -6.831, 11.831], [-2.383, -4.531, 11.89], [-0.002, -2.268, 11.871], [-2.385, -9.125, 11.804], [-0.006, -6.806, 11.808], [-7.14, -4.537, 11.89], [2.388, -9.124, 11.802], [-2.377, -11.437, 10.16], [0.0, -9.15, 10.16], [0.0, -13.724, 10.16], [2.377, -11.437, 10.16], [-4.754, -9.15, 10.16], [-4.754, -4.575, 10.16], [-2.377, -2.287, 10.16], [0.0, 0.0, 10.16], [-2.377, -6.862, 10.16], [0.0, -4.575, 10.16], [-7.132, -2.287, 10.16], [2.377, -6.862, 10.16], [-2.377, -9.15, 8.488], [0.0, -6.862, 8.488], [0.0, -11.437, 8.488], [2.377, -9.15, 8.488], [-4.754, -6.862, 8.488], [-4.754, -2.287, 8.488], [2.377, -13.724, 8.488], [-4.754, -11.437, 8.488], [-2.377, -4.575, 8.488], [0.0, -2.287, 8.488], [-7.132, 0.0, 8.488], [-7.132, -4.575, 8.488], [-2.377, -6.862, 7.057], [0.0, -4.575, 7.057], [0.0, -9.15, 7.057], [2.377, -6.862, 7.057], [-4.754, -4.575, 7.057], [0.0, -13.724, 7.057], [2.377, -11.437, 7.057], [-4.754, -9.15, 7.057], [-2.377, -2.287, 7.057], [0.0, 0.0, 7.057], [-2.377, -11.437, 7.057], [-7.132, -2.287, 7.057]]}}, {"contact_thickness": "6 planes", "contact_strains": [0.0203, -0.0182], "area_A2": 130.5, "weight": 0.5, "values": {"electron_barrier_eV": 0.698, "hole_barrier_eV": 1.369, "work_function_of_slab_underside_eV": 3.655, "vacuum_level_change_on_adding_sheet_eV": 0.834, "rigid_work_of_separation_J_per_m2": 2.4, "spacing_between_outer_planes_A": 2.169}, "largest_force_eV_per_A": 0.032, "structure_from_learned_potential": {"cell_A": [[-9.509, 0.0, 0.0], [4.754, -13.725, 0.0], [0.0, 0.0, 27.515]], "symbols": ["W", "S", "S", "W", "S", "S", "W", "S", "S", "W", "S", "S", "W", "S", "S", "W", "S", "S", "W", "S", "S", "W", "S", "S", "W", "S", "S", "W", "S", "S", "W", "S", "S", "W", "S", "S", "W", "S", "S", "W", "S", "S", "W", "S", "S", "Nb", "Nb", "Nb", "Nb", "Nb", "Nb", "Nb", "Nb", "Nb", "Nb", "Nb", "Nb", "Nb", "Nb", "Nb", "Nb", "Nb", "Nb", "Nb", "Nb", "Nb", "Nb", "Nb", "Nb", "Nb", "Nb", "Nb", "Nb", "Nb", "Nb", "Nb", "Nb", "Nb", "Nb", "Nb", "Nb", "Nb", "Nb", "Nb", "Nb", "Nb", "Nb", "Nb", "Nb", "Nb", "Nb", "Nb", "Nb", "Nb", "Nb", "Nb", "Nb", "Nb", "Nb", "Nb", "Nb", "Nb", "Nb", "Nb", "Nb", "Nb", "Nb", "Nb", "Nb", "Nb", "Nb", "Nb", "Nb", "Nb", "Nb", "Nb", "Nb"], "positions_A": [[-3.95, -23.704, 18.907], [-3.906, -21.885, 20.471], [-3.966, -21.858, 17.294], [-5.492, -20.938, 18.961], [-5.491, -19.115, 20.515], [-5.578, -19.139, 17.357], [-7.097, -18.208, 18.976], [-7.097, -16.347, 20.498], [-7.096, -16.362, 17.436], [-8.747, -15.457, 18.956], [-8.698, -13.628, 20.504], [-8.763, -13.641, 17.392], [-0.738, -23.705, 18.906], [-0.776, -21.884, 20.471], [-0.724, -21.859, 17.298], [-2.341, -20.97, 18.894], [-2.337, -19.148, 20.454], [-2.344, -19.127, 17.289], [-3.93, -18.224, 18.918], [-3.892, -16.408, 20.496], [-3.923, -16.395, 17.293], [-5.445, -15.456, 18.958], [-5.498, -13.626, 20.507], [-5.439, -13.64, 17.394], [-7.098, -12.747, 18.927], [-7.098, -10.891, 20.45], [-7.101, -10.91, 17.365], [2.412, -23.718, 18.972], [2.413, -21.86, 20.515], [2.416, -21.85, 17.416], [0.81, -20.94, 18.959], [0.811, -19.118, 20.512], [0.903, -19.144, 17.344], [-0.748, -18.226, 18.913], [-0.788, -16.41, 20.492], [-0.763, -16.392, 17.282], [-2.342, -15.486, 18.941], [-2.343, -13.67, 20.5], [-2.366, -13.636, 15.92], [-3.889, -12.72, 18.981], [-3.941, -10.889, 20.512], [-3.845, -10.916, 17.329], [-0.801, -12.722, 18.98], [-0.744, -10.891, 20.511], [-0.846, -10.918, 17.324], [-7.126, -2.255, 15.236], [-0.024, -13.688, 14.97], [-4.918, -4.466, 15.254], [-2.376, -2.357, 14.885], [0.047, 0.037, 14.963], [-4.733, -9.231, 15.106], [-2.392, -6.84, 15.111], [0.145, -4.482, 15.212], [-2.364, -11.326, 15.115], [-0.01, -9.23, 15.11], [2.386, -6.924, 15.305], [2.388, -11.422, 14.875], [-2.371, -13.717, 13.354], [0.002, -11.433, 13.442], [-4.763, -2.289, 13.486], [2.381, -13.745, 13.432], [-4.744, -11.433, 13.442], [-4.764, -6.852, 13.581], [-2.376, -4.576, 13.516], [0.014, -2.287, 13.481], [-2.375, -9.104, 13.497], [0.01, -6.853, 13.58], [-7.131, -4.591, 13.536], [2.38, -9.149, 13.517], [-2.377, -11.437, 11.852], [0.0, -9.15, 11.852], [0.0, -13.724, 11.852], [2.377, -11.437, 11.852], [-4.754, -9.15, 11.852], [-4.754, -4.575, 11.852], [-2.377, -2.287, 11.852], [0.0, 0.0, 11.852], [-2.377, -6.862, 11.852], [0.0, -4.575, 11.852], [-7.132, -2.287, 11.852], [2.377, -6.862, 11.852], [-2.377, -9.15, 10.125], [0.0, -6.862, 10.125], [0.0, -11.437, 10.125], [2.377, -9.15, 10.125], [-4.754, -6.862, 10.125], [-4.754, -2.287, 10.125], [2.377, -13.724, 10.125], [-4.754, -11.437, 10.125], [-2.377, -4.575, 10.125], [0.0, -2.287, 10.125], [-7.132, 0.0, 10.125], [-7.132, -4.575, 10.125], [-2.377, -6.862, 8.472], [0.0, -4.575, 8.472], [0.0, -9.15, 8.472], [2.377, -6.862, 8.472], [-4.754, -4.575, 8.472], [0.0, -13.724, 8.472], [2.377, -11.437, 8.472], [-4.754, -9.15, 8.472], [-2.377, -2.287, 8.472], [0.0, 0.0, 8.472], [-2.377, -11.437, 8.472], [-7.132, -2.287, 8.472], [-2.377, -4.575, 7.0], [0.0, -2.287, 7.0], [0.0, -6.862, 7.0], [-7.132, -4.575, 7.0], [-4.754, -2.287, 7.0], [0.0, -11.437, 7.0], [2.377, -9.15, 7.0], [-4.754, -6.862, 7.0], [2.377, -13.724, 7.0], [-4.754, -11.437, 7.0], [-2.377, -9.15, 7.0], [-2.377, -13.724, 7.0]]}, "structure_after_dft": {"cell_A": [[-9.509, 0.0, 0.0], [4.754, -13.725, 0.0], [0.0, 0.0, 27.515]], "symbols": ["W", "S", "S", "W", "S", "S", "W", "S", "S", "W", "S", "S", "W", "S", "S", "W", "S", "S", "W", "S", "S", "W", "S", "S", "W", "S", "S", "W", "S", "S", "W", "S", "S", "W", "S", "S", "W", "S", "S", "W", "S", "S", "W", "S", "S", "Nb", "Nb", "Nb", "Nb", "Nb", "Nb", "Nb", "Nb", "Nb", "Nb", "Nb", "Nb", "Nb", "Nb", "Nb", "Nb", "Nb", "Nb", "Nb", "Nb", "Nb", "Nb", "Nb", "Nb", "Nb", "Nb", "Nb", "Nb", "Nb", "Nb", "Nb", "Nb", "Nb", "Nb", "Nb", "Nb", "Nb", "Nb", "Nb", "Nb", "Nb", "Nb", "Nb", "Nb", "Nb", "Nb", "Nb", "Nb", "Nb", "Nb", "Nb", "Nb", "Nb", "Nb", "Nb", "Nb", "Nb", "Nb", "Nb", "Nb", "Nb", "Nb", "Nb", "Nb", "Nb", "Nb", "Nb", "Nb", "Nb", "Nb", "Nb", "Nb"], "positions_A": [[-3.956, -23.688, 18.887], [-3.902, -21.868, 20.449], [-3.964, -21.845, 17.264], [-5.497, -20.922, 18.931], [-5.494, -19.106, 20.498], [-5.564, -19.118, 17.311], [-7.086, -18.187, 18.949], [-7.091, -16.33, 20.489], [-7.084, -16.33, 17.425], [-8.753, -15.45, 18.951], [-8.714, -13.607, 20.481], [-8.777, -13.605, 17.381], [-0.717, -23.692, 18.891], [-0.759, -21.867, 20.449], [-0.705, -21.853, 17.276], [-2.331, -20.962, 18.879], [-2.326, -19.15, 20.444], [-2.334, -19.126, 17.286], [-3.918, -18.227, 18.912], [-3.893, -16.418, 20.503], [-3.888, -16.378, 17.308], [-5.427, -15.447, 18.957], [-5.471, -13.604, 20.487], [-5.407, -13.604, 17.392], [-7.092, -12.727, 18.931], [-7.094, -10.867, 20.436], [-7.09, -10.911, 17.372], [2.42, -23.674, 18.968], [2.423, -21.826, 20.508], [2.433, -21.844, 17.359], [0.839, -20.926, 18.927], [0.831, -19.11, 20.49], [0.918, -19.126, 17.291], [-0.74, -18.23, 18.902], [-0.77, -16.425, 20.497], [-0.777, -16.381, 17.286], [-2.33, -15.478, 18.971], [-2.334, -13.687, 20.561], [-2.365, -13.602, 15.89], [-3.79, -12.694, 18.974], [-3.933, -10.881, 20.506], [-3.812, -10.908, 17.322], [-0.884, -12.698, 18.966], [-0.737, -10.884, 20.5], [-0.864, -10.907, 17.312], [-7.128, -2.231, 15.213], [-0.019, -13.667, 14.972], [-4.932, -4.438, 15.202], [-2.387, -2.27, 14.91], [0.04, 0.056, 14.972], [-4.772, -9.15, 15.037], [-2.429, -6.824, 15.035], [0.153, -4.451, 15.137], [-2.375, -11.31, 15.07], [0.007, -9.156, 15.05], [2.369, -6.845, 15.24], [2.377, -11.422, 14.908], [-2.375, -13.71, 13.358], [0.006, -11.421, 13.434], [-4.759, -2.282, 13.475], [2.378, -13.725, 13.434], [-4.759, -11.424, 13.434], [-4.77, -6.836, 13.528], [-2.382, -4.557, 13.492], [0.004, -2.278, 13.472], [-2.383, -9.101, 13.457], [-0.0, -6.84, 13.53], [-7.133, -4.578, 13.511], [2.373, -9.138, 13.484], [-2.377, -11.437, 11.863], [0.0, -9.15, 11.863], [0.0, -13.724, 11.863], [2.377, -11.437, 11.863], [-4.754, -9.15, 11.863], [-4.754, -4.575, 11.863], [-2.377, -2.287, 11.863], [0.0, 0.0, 11.863], [-2.377, -6.862, 11.863], [0.0, -4.575, 11.863], [-7.132, -2.287, 11.863], [2.377, -6.862, 11.863], [-2.377, -9.15, 10.134], [0.0, -6.862, 10.134], [0.0, -11.437, 10.134], [2.377, -9.15, 10.134], [-4.754, -6.862, 10.134], [-4.754, -2.287, 10.134], [2.377, -13.724, 10.134], [-4.754, -11.437, 10.134], [-2.377, -4.575, 10.134], [0.0, -2.287, 10.134], [-7.132, 0.0, 10.134], [-7.132, -4.575, 10.134], [-2.377, -6.862, 8.503], [0.0, -4.575, 8.503], [0.0, -9.15, 8.503], [2.377, -6.862, 8.503], [-4.754, -4.575, 8.503], [0.0, -13.724, 8.503], [2.377, -11.437, 8.503], [-4.754, -9.15, 8.503], [-2.377, -2.287, 8.503], [0.0, 0.0, 8.503], [-2.377, -11.437, 8.503], [-7.132, -2.287, 8.503], [-2.377, -4.575, 7.048], [0.0, -2.287, 7.048], [0.0, -6.862, 7.048], [-7.132, -4.575, 7.048], [-4.754, -2.287, 7.048], [0.0, -11.437, 7.048], [2.377, -9.15, 7.048], [-4.754, -6.862, 7.048], [2.377, -13.724, 7.048], [-4.754, -11.437, 7.048], [-2.377, -9.15, 7.048], [-2.377, -13.724, 7.048]]}}], "notes_on_the_results": {"notes": ["in the first cell, the atoms of the sheet's lowest plane differ in height by 1.5 Å, so the barriers are means over unlike places", "in the second cell, the atoms of the sheet's lowest plane differ in height by 1.5 Å, so the barriers are means over unlike places", "a bond in the sheet has changed by over 10%, so the barriers only say where the free sheet's edges would lie"]}, "run_times": ["starting structure from the learned potential PET-MAD, 2 runs (105 to 117 atoms): 125 to 130 s each on 16 vCPUs (AMD EPYC).", "r²SCAN+rVV10 relaxation in our DFT code, 2 runs (105 to 117 atoms): 319 to 387 s each on 60 vCPUs (AMD EPYC).", "r²SCAN+rVV10 single point in our DFT code, 2 runs (105 to 117 atoms): 130 to 131 s each on 60 vCPUs (AMD EPYC).", "r²SCAN+rVV10 single points on the whole and its two parts in our DFT code, 2 runs (105 to 117 atoms): 214 to 229 s each on 60 vCPUs (AMD EPYC)."]}